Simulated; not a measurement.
{"formula": "RbLiFeBr4", "space_group": "I-4", "property": "band gap", "method": {"name": "HSE06, without phonons or spin–orbit coupling", "program": "dft", "known_error": "In our tests on 44 magnetic insulators of 3d metals, HSE06 missed the measured gap, mostly an edge of absorption, by 0.7 eV on average, and was usually too wide."}, "notes": ["The least direct gap is taken within one spin.", "Excitations within a partly filled d shell can absorb light far below this gap.", "Coordinates of k are in the reciprocal axes of the conventional cell.", "The remaining notes are on the crystal's structure and ground state.", "r²SCAN+U+rVV10 can choose the wrong magnetic order, or give one to a crystal that really has none."], "caution": "The crystal's structure or ground state is in some doubt; see the notes after the results.", "values": {"band_gap_eV": 3.66, "gap_type": "indirect, but nearly direct", "valence_top_at": "zone-boundary point k = (0.5, 0.5, 0)", "conduction_bottom_at": "zone-boundary point k = (0, 0, 1)", "least_direct_gap_eV": 3.67, "least_direct_gap_at": "Γ", "sizes_of_the_largest_moments_within_atomic_spheres_μB": {"Fe": 3.57}}, "structure": {"cell": {"a": 7.389, "c": 8.766}, "sites": [["Rb", "2a", 0, 0, 0], ["Li", "2b", 0, 0, 0.5], ["Fe", "2c", 0, 0.5, 0.25], ["Br", "8g", 0.1682, 0.2398, 0.3586]], "relaxed_in": "r²SCAN+U+rVV10 (U = 2.5 eV on Fe)", "starting_structure": "a calculated one from the Alexandria database"}, "ground_state": {"method": "r²SCAN+U+rVV10", "program": "dft", "energy_above_hull_meV_per_atom": 96, "band_gap_eV": 2.75, "magnetic_order": "ferromagnetic", "kind_of_order_is_decided_in_this_method": false}, "notes_on_the_results": {"notes": ["Both edges belong to the minority spin.", "The remaining notes are on the crystal's structure and ground state.", "The magnetic order is undecided, since the lowest states are too close to rank with confidence.", "The gap depends on the order: in r²SCAN+U+rVV10 and on the same k-points, another state, with opposed spins and no net moment, has a gap that is 0.08 eV wider."]}, "run_times": {"this_property": ["HSE06 single point with band energies (7 atoms, 3×3×3 k-mesh, bands at 4 k-points, spin-polarised): 28 s on 16 vCPUs (Intel Xeon)."]}}